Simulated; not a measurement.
{"formula": "Mg3AuZn", "space_group": "Imma", "property": "relaxed structure and formation energy", "method": {"name": "r²SCAN", "program": "our DFT code", "known_error": "On alloys and other crystals with few anions or none in our tests, it missed measured formation enthalpies by 0.05 eV per atom and volumes by 1.5% on average. Its competing phases and elements may have used any of our builds. Put on one zero, their energies agreed within 0.13 meV per atom in nine of ten, but about one magnetic run in fifty ended in another state."}, "notes": ["A learned potential took the relaxation's first steps, and DFT finished it. No distortion of lower symmetry was looked for, except any that an order of spins or orbitals brings, so the crystal may be unstable against one.", "The values with spin–orbit coupling rest on a further run, with no atom moved. All the others leave it out. In our tests on six compounds, our DFT code and VASP differed by 0.01 eV per atom on average in the coupling's effect on the formation energy.", "The hull is built from a list of measured and predicted phases of these elements, in the same method. Most of those were relaxed by a learned potential and then loosely by DFT, which in a few left the potential's cell as it was.", "In our tests the cohesive energies of 22 transition metals missed by 0.4 eV per atom on average, and a compound carries its elements' errors in proportion.", "The states at the Fermi level are averaged over about 0.1 eV.", "A label such as Mg1 counts that element's sites, in the structure's order.", "The formation energy is relative to hcp Mg, fcc Au and hcp Zn.", "Our list of phases has no other structure of this formula, so none was compared."], "values": {"formation_energy_eV_per_atom": -0.276, "energy_above_hull_meV_per_atom": 101, "cohesive_energy_eV_per_atom": 2.28, "band_gap_eV": 0.0, "states_at_fermi_level_per_eV_per_atom": 0.36, "unenhanced_sommerfeld_coefficient_mJ_per_K2_per_mol_of_atoms": 0.84, "density_g_per_cm3": 5.54, "volume_Å3_per_atom": 20.08, "magnetic_order": "none", "formation_energy_with_spin_orbit_eV_per_atom": -0.286, "band_gap_with_spin_orbit_eV": 0.0, "states_at_fermi_level_with_spin_orbit_per_eV_per_atom": 0.35, "dimensions_of_bonding": 3, "is_polar": false, "nearest_neighbours_Å": {"Mg–Au": 2.72, "Mg–Zn": 2.75}, "neighbours": {"Mg1": "2 Au at 2.72 and 2.81 Å, 3 Zn (1 at 2.76 and 2 at 2.85 Å) and 6 Mg at 3.05 to 3.49 Å", "Mg2": "4 Zn (1 at 2.75, 2 at 2.81 and 1 at 2.97 Å), 3 Au (2 at 2.78 and 1 at 2.79 Å) and 5 Mg (2 at 3.20, 2 at 3.21 and 1 at 3.23 Å)", "Mg3": "3 Au (2 at 2.75 and 1 at 2.83 Å), 1 Zn at 2.80 Å and 6 Mg at 3.11 to 3.34 Å", "Au": "8 Mg at 2.72 to 2.83 Å and 2 Au at 3.15 Å", "Zn1": "8 Mg (2 at 2.75, 2 at 2.80 and 4 at 2.85 Å) and 2 Zn at 3.02 Å", "Zn2": "8 Mg (2 at 2.76, 4 at 2.81 and 2 at 2.97 Å) and 2 Zn at 3.02 Å"}, "shortest_distances_of_other_pairs_Å": {"Au–Zn": 3.33}, "lowest_mixture_of_other_formulas": [{"formula": "Mg3Au", "space_group": "P-3c1", "share_of_atoms": 0.4, "formation_energy_eV_per_atom": -0.434, "structure_is_from": "the Materials Project"}, {"formula": "MgZn2", "space_group": "P6_3/mmc", "share_of_atoms": 0.3, "formation_energy_eV_per_atom": -0.165, "structure_is_from": "the Materials Project"}, {"formula": "Mg2Au", "space_group": "Pnma", "share_of_atoms": 0.3, "formation_energy_eV_per_atom": -0.512}], "energy_above_that_mixture_meV_per_atom": 101}, "structure": {"cell": {"a": 4.491, "b": 13.093, "c": 13.659}, "sites": [["Mg", "8h", 0, 0.1166, 0.0016], ["Mg", "8h", 0, 0.122, 0.6664], ["Mg", "8h", 0, 0.1242, 0.3407], ["Au", "8h", 0, 0.0038, 0.1689], ["Zn", "4e", 0, 0.25, 0.5065], ["Zn", "4e", 0, 0.25, 0.8455]], "relaxed_in": "r²SCAN", "before_relaxation": {"source": "a calculated one from the Alexandria database", "space_group": "Imma", "cell": {"a": 4.543, "b": 13.202, "c": 13.748}, "sites": [["Mg", "8h", 0, 0.117, 0.0006], ["Mg", "8h", 0, 0.1172, 0.6632], ["Mg", "8h", 0, 0.1284, 0.3384], ["Au", "8h", 0, 0.0058, 0.1682], ["Zn", "4e", 0, 0.25, 0.5054], ["Zn", "4e", 0, 0.25, 0.837]]}}, "notes_on_the_results": {"notes": ["No lower state came from starting with parallel spins."]}, "run_times": {"relaxation_and_ground_state": ["The learned potential PET-MAD, first guess at the structure, which DFT may not use (20 atoms): 13 s on 4 vCPUs (AMD EPYC).", "Our DFT code, r²SCAN single point, 2 runs (20 atoms): 29 s (81 k-points, light settings) and 40 s (24 k-points, spin-polarised) on 4 vCPUs (Intel Xeon).", "Our DFT code, r²SCAN single point, 3 runs (20 atoms): from 20 s to 26 s (both of those: 81 k-points, spin-polarised, light settings) on 16 vCPUs (Intel Xeon), summing to 68 s.", "Our DFT code, r²SCAN relaxation (20 atoms, 96 k-points, 5 steps): 23 s on 16 vCPUs (Intel Xeon).", "Our DFT code, r²SCAN single point with band energies (20 atoms, 135 k-points, bands at 119 k-points): 32 s on 16 vCPUs (Intel Xeon).", "Our DFT code, r²SCAN single point with density of states (20 atoms, 81 k-points, 648-point k-mesh for the density of states): 29 s on 16 vCPUs (Intel Xeon).", "Our DFT code, r²SCAN+SOC single point with density of states (20 atoms, 81 k-points, 648-point k-mesh for the density of states): 2.5 min on 16 vCPUs (Intel Xeon).", "Together these used 86 vCPU-minutes."]}}